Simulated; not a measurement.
{"formula": "La2AlGe", "space_group": "P2_1/m", "property": "Bader charges", "method": {"name": "r²SCAN, with Bader's analysis of the density", "program": "our DFT code", "known_error": "In our tests on over 100 crystals, our DFT code's and VASP's mean charges of an element differed by 0.01 e in the median, and by about 0.3 e at most, in perchlorates, where our DFT code's match a calculation with all the electrons."}, "notes": ["A Bader charge is not an oxidation state: in a salt it's usually smaller, and in an alloy it also counts how the atoms share the space.", "Our own script averages the atoms' charges, and gives any maximum of the density on a bond between two like atoms of a non-metal or metalloid to those atoms.", "Electrons between the atoms, as in an electride, count as an atom's unless the density has a maximum there.", "The remaining notes are on the crystal's structure and ground state.", "r²SCAN can give a metal moments that are too large, or that the real one lacks, and can choose the wrong order."], "values": {"mean_charges_e": {"La": 1.22, "Al": -0.4, "Ge": -2.04}, "mean_basin_volumes_Å3": {"La": 26.9, "Al": 25.6, "Ge": 33.5}}, "structure": {"cell": {"a": 6.248, "b": 4.198, "c": 9.061, "beta": 108.02}, "sites": [["La", "2e", 0.2089, 0.25, 0.426], ["La", "2e", 0.7159, 0.25, 0.9314], ["Al", "2e", 0.6505, 0.25, 0.2818], ["Ge", "2e", 0.1462, 0.25, 0.7865]], "relaxed_in": "r²SCAN", "starting_structure": "a calculated one from the Alexandria database"}, "ground_state": {"method": "r²SCAN", "program": "our DFT code", "energy_above_hull_meV_per_atom": 34, "magnetic_order": "antiferromagnetic"}, "run_times": {"this_property": ["Our DFT code, r²SCAN single point with Bader charges, 2 runs (16 atoms, 192 k-points, spin-polarised): 56 to 91 s each on 16 vCPUs (AMD EPYC)."]}}